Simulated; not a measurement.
{"formula": "V3Ge", "space_group": "Pm-3n", "property": "relaxed structure and ground state", "method": {"name": "vdW-DF2", "program": "VASP 6.6.1", "in_general": "The crystal is relaxed with density functional theory in VASP, a plane-wave PAW code, using vdW-DF2, a nonlocal van der Waals functional, with spin. DFT starts from a learned potential's guess (PET-MAD or PET-OMat) where that lies near the starting structure, and from the starting structure too where the guess goes far. A few collinear magnetic orders are tried wherever a moment survives, and the relaxation keeps the starting symmetry unless such an order lowers it. All this is at 0 K, for perfectly ordered crystals, without zero-point energy, spin–orbit coupling or a Hubbard U. VASP gives the energies, forces and stresses, and our own optimiser moves the atoms and the cell, with the stress corrected for the finite cutoff."}, "structure": {"cell": {"a": 4.849}, "sites": [["V", "6c", 0.25, 0, 0.5], ["Ge", "2a", 0, 0, 0]], "relaxed_in": "vdW-DF2", "starting_structure": "a measured one from the Crystallography Open Database", "before_relaxation": {"space_group": "Pm-3n", "cell": {"a": 4.775}, "sites": [["V", "6c", 0.25, 0, 0.5], ["Ge", "2a", 0, 0, 0]]}}, "values": {"volume_Å3_per_atom": 14.26, "density_g_per_cm3": 6.57, "formation_energy_eV_per_atom": -0.147, "band_gap_eV": 0.0, "magnetic_order": "none"}, "measured": ["Measured at an unlisted temperature: a = 4.775 Å (Soviet Physics - Solid State (New York) 20, 2090, 1978; COD 1538974). The relaxed volume is 4.7% larger."], "notes_on_the_results": {"notes": ["Relaxed V₃Ge: space group Pm-3n, 8 atoms in the primitive cell, 14.26 Å³ per atom, 6.57 g/cm³", "Neighbours: V has 10 V (2 at 2.42 and 8 at 2.97 Å) and 4 Ge at 2.71 Å. Ge has 12 V at 2.71 Å [icosahedron].", "Formation energy: −0.147 eV per atom, from bcc V (space group Im-3m) and Ge (space group Fd-3m).", "Magnetism: no moments. No lower state came from starting with parallel or opposed spins. The first, coarse run had moments, which died in the relaxation.", "Band gap (vdW-DF2): none, so it is a metal. The density of states at the Fermi level, averaged over about 0.1 eV, is 1.91 per eV per atom."]}, "run_times": {"this_calculation": ["VASP, vdW-DF2 single point, 8 runs (8 atoms): from 27 s (256 k-points, light settings) to 2.1 min (256 k-points, spin-polarised, light settings) on 16 vCPUs (AMD EPYC), summing to 9.6 min.", "VASP, vdW-DF2 single point, 3 runs (16 atoms, 128 k-points, spin-polarised, light settings): 5.5 to 6.1 min each on 32 vCPUs (AMD EPYC), summing to 17 min.", "The learned potential PET-OMat, finite-difference Hessian to precondition DFT's relaxation, 2 runs (8 atoms): 8 to 10 s each on 4 vCPUs (AMD EPYC).", "VASP, vdW-DF2 relaxation, 2 runs (8 atoms, 256 k-points, spin-polarised, 2 steps): 2.1 to 3.1 min each on 16 vCPUs.", "VASP, vdW-DF2 single point with band energies (8 atoms, 500 k-points, bands at 72 k-points): 2.4 min on 16 vCPUs (AMD EPYC).", "Together these used 14 vCPU-hours."]}}